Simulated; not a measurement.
{"formula": "PdS2", "space_group": "Pbca", "property": "the gap and the moments in HISS, a hybrid with two range separations", "method": {"name": "a middle-range hybrid, starting from the crystal as relaxed in r²SCAN+rVV10", "program": "dft", "run_in": "HISS", "in_general": "HISS has exact exchange only at middle range (Lucero et al., 2012). Spin–orbit coupling and zero-point motion are left out. Allowing for those, in our tests it usually beat HSE06 in main-group semiconductors above 1.5 eV (tetrahedral ones mostly within 0.3), copper and silver halides, and wide-gap ionic crystals, though there it stays too narrow. Narrower gaps were too wide, and transition-metal oxides' by up to 3 eV. The DFT code gives the levels and the moments, and our own scripts find the band edges among them.", "caveats": ["The authors of HISS fitted its three parameters partly to the band gaps of a small set of solids, and this crystal may have been among them."]}, "notes": ["The DFT code calculated the crystal as relaxed in r²SCAN+rVV10, with no atom moved, in HISS, which has exact exchange only at middle range, on PBE: at most 36%, where two electrons are 0.8 Å apart, and none where they meet or are far apart."], "values": {"band_gap_by_HISS_in_eV": 1.39, "excess_of_the_least_direct_gap_over_the_band_gap_by_HISS_in_eV": 0.76}, "structure": {"cell": {"a": 5.479, "b": 5.562, "c": 7.512}, "sites": [["Pd", "4a", 0, 0, 0], ["S", "8c", 0.1049, 0.1104, 0.4175]], "relaxed_in": "r²SCAN+rVV10", "starting_structure": "a measured one from the Crystallography Open Database"}, "notes_on_the_results": {"notes": ["Band gap (HISS): 1.39 eV, indirect, from Γ to a point near k = (0.4, 0.46, 0). The least direct gap is 2.16 eV, at a point near k = (0.25, 0, 0). r²SCAN+rVV10's own gap is 0.07 eV, and its least direct gap is 0.98 eV. Here k is in the reciprocal axes of the conventional cell."]}, "run_times": {"this_calculation": ["HISS single point with band energies, 3 runs (12 atoms, 64 k-points): from 63 s (bands at 4 k-points) to 1.7 min (bands at 8 k-points) on 16 vCPUs (AMD EPYC), summing to 4.1 min."]}}